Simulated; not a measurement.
{"formula": "NaTbO2", "space_group": "I4_1/amd", "property": "lattice thermal conductivity", "of": {"temperature_K": 300}, "method": {"name": "the phonons' Boltzmann equation with three-phonon, four-phonon and isotope scattering, and wave-like tunnelling between branches, on forces from r²SCAN", "program": "Our DFT code, phono3py 4.13 and FourPhonon 1.3, with our own scripts for the force constants", "known_error": "In our test of r²SCAN near 300 K on 44 crystals that are bonded in three dimensions, it lay typically 13% above single crystals' measured values and 50% above polycrystals', and one in ten was off by a factor of 2."}, "notes": ["The crystal is taken as perfectly ordered, and any mixing of its elements on one kind of site, as in a solid solution, would usually lower the conductivity, and greatly if their masses differ widely.", "The conductivity is a mean over directions, for the perfect lattice as it is at 0 K, whether or not that survives to this temperature.", "The force constants were fitted to the forces in 90 randomly displaced supercells, with Born charges found by perturbation theory in our DFT code with r²SCAN.", "The strongest bonds set the cubic forces' share, which says little of a loosely held atom.", "The carriers' medians are weighted by the heat that each mode carries, and that of the free path needn't be the product of the other two. These medians follow whichever modes still carry the heat, so more scattering can raise them.", "Branches are counted from the lowest at each wavevector.", "The phonons' mesh has 1,210 wavevectors, and a listed mode's share of the heat is that of all its equivalent wavevectors together. The modes nearest Γ also stand for the longer waves that the mesh misses, so their shares, and those of the lowest frequencies, depend on the mesh. The four-phonon rates are sampled at random, so the lifetime and share of a mode that is scattered mostly that way can be far off.", "Tunnelling between branches is in the conductivity, and is left out of the shares of the heat and of the medians.", "The 4f levels of Tb, which scatter phonons and hold heat in a real crystal, are left out.", "Wavevectors q are in the reciprocal axes of the conventional cell.", "Our tests of these vibrations against measurement had no crystal with a partly filled 4f shell in the core.", "The remaining notes are on the crystal's structure and ground state.", "Tb is calculated as trivalent, with its 4f electrons held in the core, so their moment and levels are left out. Its PAW file is pslibrary's, regenerated with an added f projector that was set by agreement with VASP.", "Tb's filled 4f level can really lie above the anions' bands, and narrow the gap greatly.", "The gap in r²SCAN is usually too narrow, unless a real 4f level lies inside it."], "caution": "Some of these results are doubtful; see the notes after them.", "structure": {"origin_choice": 2, "cell": {"a": 4.612, "c": 10.349}, "sites": [["Na", "4a", 0, 0.75, 0.125], ["Tb", "4b", 0, 0.25, 0.375], ["O", "8e", 0, 0.25, 0.1529]], "relaxed_in": "r²SCAN", "starting_structure": "a calculated one from the Materials Project"}, "values": {"conductivity_W_per_m_K": 6.6, "conductivity_by_axis_W_per_m_K": {"a": 7.0, "b": 7.0, "c": 5.8}, "isotopically_pure_conductivity_W_per_m_K": 6.6, "conductivity_in_100_nm_grains_W_per_m_K": 3.7, "conductivity_by_axis_within_one_100_nm_grain_W_per_m_K": {"a": 3.8, "b": 3.8, "c": 3.6}, "frequency_below_which_heat_is_carried_in_100_nm_grains_cm-1": {"50%": 109, "90%": 318}, "percent_of_heat_by_the_lowest_three_branches_in_100_nm_grains": 48, "lattice_thermal_diffusivity_mm2_per_s": 2.6, "isochoric_heat_capacity_MJ_per_m3_K": 2.55, "heat_carriers": {"median_free_path_nm": 77, "median_speed_km_per_s": 3.0, "median_lifetime_ps": 25, "percent_of_heat_capacity_that_carries_half_the_heat": 0.4}, "frequency_below_which_heat_is_carried_cm-1": {"50%": 49, "90%": 252}, "percent_of_heat_by_frequency_cm-1": {"0 to 50": 51, "50 to 100": 19, "100 to 150": 12, "150 to 200": 3, "200 to 250": 5, "250 to 300": 4, "300 to 350": 3, "over 350": 4}, "percent_of_heat_by_branch": {"1": 12, "2": 48, "3": 11, "4": 4, "5": 3, "6": 2, "7 to 24": 21}, "modes_that_carry_the_most_heat": [{"branch": 2, "at": "q = (1/11, 0, 0)", "equivalent_wavevectors": 4, "frequency_cm-1": 22, "speed_km_per_s": 3.3, "lifetime_ps": 430, "percent_of_heat": 17.4}, {"branch": 2, "at": "q = (2/11, 0, 1/5)", "equivalent_wavevectors": 8, "frequency_cm-1": 48, "speed_km_per_s": 3.0, "lifetime_ps": 92, "percent_of_heat": 4.0}, {"branch": 2, "at": "q = (1/11, 0, 1/5)", "equivalent_wavevectors": 8, "frequency_cm-1": 30, "speed_km_per_s": 3.2, "lifetime_ps": 60, "percent_of_heat": 3.8}, {"branch": 2, "at": "q = (2/11, 0, 0)", "equivalent_wavevectors": 4, "frequency_cm-1": 43, "speed_km_per_s": 3.0, "lifetime_ps": 150, "percent_of_heat": 3.5}, {"branch": 1, "at": "q = (0, 0, 1/5)", "equivalent_wavevectors": 2, "frequency_cm-1": 21, "speed_km_per_s": 3.2, "lifetime_ps": 180, "percent_of_heat": 3.3}, {"branch": 2, "at": "q = (0, 0, 1/5)", "equivalent_wavevectors": 2, "frequency_cm-1": 21, "speed_km_per_s": 3.2, "lifetime_ps": 180, "percent_of_heat": 3.3}, {"branch": 1, "at": "q = (1/11, 0, 0)", "equivalent_wavevectors": 4, "frequency_cm-1": 20, "speed_km_per_s": 3.1, "lifetime_ps": 76, "percent_of_heat": 2.7}, {"branch": 2, "at": "q = (1/11, 0, 2/5)", "equivalent_wavevectors": 8, "frequency_cm-1": 46, "speed_km_per_s": 2.9, "lifetime_ps": 48, "percent_of_heat": 1.9}], "heat_capacity_weighted_anharmonic_linewidth_percent_of_frequency": 3.0, "that_linewidth_without_four_phonon_scattering_percent": 1.8, "cubic_forces_at_classical_thermal_displacements_percent_of_harmonic": 16, "four_phonon_percent_of_heat_carrying_phonons_scattering": 25, "tunnelling_percent_of_conductivity": 5}, "ground_state": {"method": "r²SCAN", "program": "our DFT code", "energy_above_hull_meV_per_atom": 0, "magnetic_order_without_4f_moments": "none"}, "notes_on_the_results": {"notes": ["The conductivity would be 65% higher without four-phonon scattering, and unchanged in the relaxation-time approximation. The rise without four-phonon scattering is more than those collisions' share suggests, partly since it rests on modes with little other scattering, which are sampled coarsely.", "Our own correction for the longest sound waves, which phono3py's mesh samples poorly, gives 15% of the conductivity.", "The grains' walls are taken to scatter every phonon. The conductivity in grains includes 0.35 W/(m K) of tunnelling, which was calculated again with the walls' scattering added to the modes' widths. The values by axis within one grain include tunnelling.", "Tunnelling isn't calculated again for the mean values without four-phonon scattering and with one isotope of each element, but is held at 0.35 W/(m K).", "By the fitted force constants, the lowest optical mode at Γ is 79 cm⁻¹, moving the atoms mostly along c, with 88% of its kinetic energy on Na; and the lowest mode of the waves that double the cell, at q = (1/2, 0, 1/2), is 68 cm⁻¹, moving the atoms mostly along c, with 66% of its kinetic energy on Tb and 27% on Na. A mode can be low because its atoms are heavy, so these shares needn't show which atom is held most loosely.", "A separate calculation of its harmonic spectrum, by frozen waves, found no imaginary mode at its own wavevectors.", "The remaining notes are on the crystal's structure and ground state.", "Only estimates put some other structures of this formula higher, so one may still be lower. They rest on stored DFT results in VASP's r²SCAN, shifted by a fit to the scale of our DFT code's r²SCAN. Only the shift depends on structures that a learned potential relaxed."]}, "run_times": {"this_property": ["Drawing of randomly displaced supercells: 1 s on 4 vCPUs (AMD EPYC).", "Our DFT code, r²SCAN single point, 94 runs: from 5 s (24 atoms, 2×2×2 k-mesh) to 25 s (40 atoms, 12 k-points) on 4 vCPUs, summing to 18 min.", "Our DFT code, r²SCAN DFPT permittivity and Born charges with their ground state (8 atoms, 75 k-points, 144-point k-mesh for the field's response in a reduced basis, 672-point k-mesh for the sum of the electric susceptibility): 1.7 min on 4 vCPUs (AMD EPYC).", "phono3py and FourPhonon, phonon Boltzmann transport with three-phonon scattering and randomly sampled four-phonon processes, after a fit of force constants to given forces (8 atoms, 1,210 three-phonon q-points): 2.9 min on 16 vCPUs (AMD EPYC).", "Together these used 2.1 vCPU-hours."]}}